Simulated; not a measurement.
{"formula": "MgFeAs2O7", "space_group": "P2_1/c", "property": "orbital make-up of the electronic states", "method": {"name": "r²SCAN+U (U = 2.5 eV on Fe), with Löwdin's projections of the states", "program": "our DFT code", "known_error": "In our tests on eleven compounds of Cr to Ni, VASP's U, which acts on other orbitals than our DFT code's, gave the d states 1 to 9 points more of the valence edge, in one made the lowest empty state another band's, and moved the d states' centre up by up to 0.4 eV and the anion's p down by up to 0.6 in the five where those were compared, while another choice of orbitals often changes a share by 10 to 60% of itself."}, "notes": ["Our DFT code projects the states on free atoms' orbitals, made orthogonal by Löwdin's method, and our own script averages over energy, so counts and shares are approximate.", "A shell's centre is the mean energy of the middle 80% of its filled states, over all its element's atoms, and its marks are the means around their 10% and 90% points. Its count includes its share of the bonds, so a formally empty shell has one too.", "What a shell has below the lowest energy that is counted, as in the 2s bands of N, O and F, is left out, so its count can be short.", "Energies are from the valence-band top, and states are counted down to −12 eV, or −17 for As 4s. A shell may have gaps between its marks, so its centre is a mean and needn't be a level. Weight in a distant band can pull a mark far out, and the centre too.", "The U lowers the filled states of the shell that it acts on and raises the empty ones, so these figures depend on its size.", "The shares of the highest filled and the lowest empty state are means over any states that are degenerate with them. Those within 0.3 eV can differ, since a flatter band nearby can outweigh that state.", "The remaining notes are on the crystal's structure and ground state.", "In our tests on oxides, the gap in r²SCAN with a U missed measured ones by 0.5 eV on average, and was about as often too wide as too narrow.", "r²SCAN+U can choose the wrong magnetic order, or give one to a crystal that really has none."], "caution": "Some of these results are doubtful; see the notes after them.", "structure": {"cell": {"a": 7.255, "b": 8.591, "c": 9.548, "beta": 114.83}, "sites": [["Mg", "4e", 0.2325, 0.067, 0.114], ["Fe", "4e", 0.298, 0.0596, 0.6687], ["As", "4e", 0.0467, 0.7366, 0.7301], ["As", "4e", 0.4783, 0.7296, 0.0365], ["O", "4e", 0.0135, 0.59, 0.6068], ["O", "4e", 0.1381, 0.2504, 0.7096], ["O", "4e", 0.0995, 0.596, 0.1691], ["O", "4e", 0.248, 0.6678, 0.8958], ["O", "4e", 0.3605, 0.2419, 0.5484], ["O", "4e", 0.4486, 0.6003, 0.6112], ["O", "4e", 0.4758, 0.0822, 0.3389]], "relaxed_in": "r²SCAN+U (U = 2.5 eV on Fe)", "starting_structure": "a calculated one from the Materials Project"}, "values": {"filled_shells": {"Fe 3d": {"electrons_per_atom": 6.2, "centre_eV": -3.21, "lower_mark_eV": -6.0, "upper_mark_eV": -0.2}, "As 4s": {"electrons_per_atom": 0.5, "centre_eV": -10.59, "lower_mark_eV": -11.8, "upper_mark_eV": -7.9}, "As 4p": {"electrons_per_atom": 1.2, "centre_eV": -6.7, "lower_mark_eV": -9.0, "upper_mark_eV": -4.2}, "O 2p": {"electrons_per_atom": 5.1, "centre_eV": -4.34, "lower_mark_eV": -8.0, "upper_mark_eV": -2.3}}, "shares_within_0.3_eV_of_the_valence_band_top_percent": {"Fe 3d": 91, "O 2p": 7, "the rest": 1}, "shares_within_0.3_eV_of_the_conduction_band_bottom_percent": {"As 4s": 25, "O 2p": 17, "Fe 3d": 1, "As 4p": 1, "the rest": 56}, "shares_of_the_highest_filled_state_percent": {"Fe 3d": 91, "O 2p": 8, "the rest": 1}, "shares_of_the_lowest_empty_state_percent": {"As 4s": 25, "O 2p": 14, "Fe 3d": 1, "the rest": 60}}, "ground_state": {"method": "r²SCAN+U", "program": "our DFT code", "energy_above_hull_meV_per_atom": 7, "magnetic_order": "antiferromagnetic"}, "notes_on_the_results": {"notes": ["The rest of the states lies in shells that aren't named, such as most elements' outer s, or in no orbital, as between the atoms. At the conduction-band bottom it is so large that the named shells are a poor description. Most metals' empty p shells aren't projected on, so their neighbours' counts and shares take in part of that weight.", "The remaining notes are on the crystal's structure and ground state.", "The crystal's relaxation moved far from the starting structure.", "The electrons with a U may settle in several states, and this is the lowest that a search found in this cell."]}, "run_times": {"this_property": ["Our DFT code, r²SCAN+U single point with density of states (44 atoms, 36 k-points, 392-point k-mesh for the density of states, spin-polarised): 6.3 min on 16 vCPUs (AMD EPYC)."]}}